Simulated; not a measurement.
{"formula": "Zr0.619Mo0.381S2", "space_group": "P-3m1", "property": "random alloy", "of": {"alloy": "Zr1-xMoxS2", "x": 0.381}, "method": {"name": "r²SCAN+rVV10 on a special quasirandom cell of 63 atoms, at 0 K and without the entropy of mixing", "program": "The DFT code, and icet 4.0 for the arrangement", "known_error": "We have no test on such alloys, and in our tests on eight alloys of two metals, the mixing energy missed the measured or fitted one by 17 meV per atom on average, and by 48 in Cu–Au."}, "notes": ["In our tests on metals, r²SCAN made strong magnets' moments 14% too large on average, and gave moments to many that have no magnetic order, which can also shift a mixing energy.", "Without a U, r²SCAN's gap in a compound with moments on an open d shell can be several times too narrow, or missing.", "The distances are means over each shared site's 6 nearest atoms.", "The formation energy is relative to bcc Mo, ω-Zr (lower in r²SCAN+rVV10 than its usual form) and orthorhombic S₈."], "caution": "Some of these results are doubtful; see the notes after them.", "structure": {"cell": {"a": 3.543, "c": 5.855}, "sites": [[{"Zr": 0.619, "Mo": 0.381}, "1a", 0, 0, 0], ["S", "2d", "1/3", "2/3", 0.25]], "relaxed_in": "r²SCAN+rVV10", "starting_structure": "one between the relaxed ZrS2 and MoS2, both begun in the structure of ZrS2, which is a calculated one from the Materials Project"}, "values": {"mixing_energy_meV_per_atom": 39.7, "interaction_parameter_eV_per_shared_site": 0.505, "formation_energy_eV_per_atom": -1.338, "net_spin_moment_μB_per_atom": 0.13, "mean_sizes_of_spin_moments_in_atomic_spheres_μB": {"Mo": 0.62}, "density_g_per_cm3": 4.1, "volume_Å3_per_atom": 21.21, "volume_above_vegards_law_percent": 1.5, "mean_nearest_neighbour_distances_Å": {"Zr–S": 2.55, "Mo–S": 2.47}}, "ground_state": {"method": "r²SCAN+rVV10", "program": "dft", "energy_above_hull_meV_per_atom": 151}, "notes_on_the_results": {"notes": ["The cell has no gap in r²SCAN+rVV10, so HSE06 wasn't run.", "By a learned potential, MoS2 would distort in this structure and gain 77 meV per atom. Its energy and volume leave that out, while the alloy's cell was free to distort, so the mixing energy may be too low, and the departure from Vegard's law may be the distortion's.", "Among measured and predicted phases the hull is of ZrS2 (P-3m1) and MoS2 (P6_3/mmc), and lies 111 meV per atom below the end members in this structure, from which the mixing energy is taken.", "The mixing energy takes the end members on the cell's own k-points, and would be 39.6 meV per atom with them on their usual meshes. In our tests on small cells of metals, the k-points left errors of up to 4 meV per atom in the mixing energy.", "Neither end member was found to have moments, and the cell was started with parallel spins on Mo. Another cell, which was started without spin, gave a mixing energy of 52.3 meV per atom, at x = 0.381. No other start was tried, so a lower state may exist.", "Two Mo atoms in the cell lie only 2.81 Å apart, against 3.50 for the nearest two of Zr, so its values may be those of bonded pairs.", "The structure is the supercell's average, in ZrS2's symmetry, and the atoms lie up to 0.42 Å from its sites. A learned potential took the relaxation's first steps, and DFT finished it."]}, "run_times": {"this_property": ["r²SCAN+rVV10 single point, 4 runs (3 atoms): from 5 s (144 k-points, spin-polarised) to 21 s (1,680 k-points) on 4 vCPUs (AMD EPYC), summing to 42 s.", "r²SCAN+rVV10 relaxation, 2 runs (3 atoms): 8 s (144 k-points, 7 steps) and 9 s (700 k-points, 4 steps) on 4 vCPUs (AMD EPYC).", "r²SCAN+rVV10 single point with band energies, 2 runs (3 atoms, 144 k-points): 6 s (bands at 127 k-points) and 6 s (bands at 41 k-points) on 4 vCPUs (AMD EPYC).", "The learned potential PET-MAD, first guess at the structure, which DFT may not use (3 atoms): 10 s on 4 vCPUs (AMD EPYC).", "r²SCAN+rVV10 relaxation, 4 runs (3 atoms): from 8 s (375 k-points, 7 steps) to 11 s (972 k-points, 8 steps) on 4 vCPUs (AMD EPYC), summing to 39 s.", "r²SCAN+rVV10 relaxation, 3 runs: from 10 s (3 atoms, 4,356 k-points, 7 steps) to 7.0 min (63 atoms, 36 k-points, spin-polarised, 8 steps) on 16 vCPUs (AMD EPYC), summing to 9.6 min.", "r²SCAN+rVV10 single point, 9 runs: from 4 s (3 atoms, 726 k-points, light settings) to 23 s (3 atoms, 1,680 k-points) on 4 vCPUs (AMD EPYC), summing to 1.8 min.", "r²SCAN+rVV10 single point, 4 runs: from 7 s (6 atoms, 432 k-points, spin-polarised, light settings) to 5.0 min (63 atoms, 80 k-points, spin-polarised) on 16 vCPUs (AMD EPYC), summing to 8.3 min.", "r²SCAN+rVV10 single point with band energies (3 atoms, 1,029 k-points, bands at 452 k-points): 10 s on 4 vCPUs (AMD EPYC).", "r²SCAN+rVV10 single point with band energies, 5 runs (63 atoms, 80 k-points, spin-polarised): from 7.1 min (bands at 15 k-points) to 13 min (bands at 125 k-points) on 16 vCPUs (AMD EPYC), summing to 48 min.", "The learned potential PET-OMat, relaxations of the shaken end members, with the choice of their supercell (63 atoms): 54 s on 4 vCPUs (Intel Xeon).", "icet and the learned potential PET-OMat, search for a special quasirandom structure, and its relaxation to start DFT from (63 atoms): 94 s on 4 vCPUs (AMD EPYC).", "r²SCAN+rVV10 relaxation, unconverged, 3 runs (63 atoms, 36 k-points, 6 steps): from 4.1 min to 7.3 min (spin-polarised) on 16 vCPUs (AMD EPYC), summing to 16 min.", "Together these used 22 vCPU-hours.", "Its runs, timed or not, include those on its pure end members."]}}